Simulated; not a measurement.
{"formula": "KCoF3", "space_group": "Pm-3m", "property": "relaxed structure and ground state", "method": {"name": "r²SCAN+D4", "program": "dft", "in_general": "The crystal is relaxed with density functional theory in a plane-wave PAW code, using r²SCAN+D4, with spin. That is r²SCAN, a meta-GGA functional, with the D4 correction for dispersion forces. DFT starts from a learned potential's guess (PET-MAD or PET-OMat) where that lies near the starting structure, and from the starting structure too where the guess goes far. A few collinear magnetic orders are tried wherever a moment survives, and the relaxation keeps the starting symmetry unless such an order lowers it. All this is at 0 K, for perfectly ordered crystals, without zero-point energy, spin–orbit coupling or a Hubbard U. D4 adds an attraction between pairs of atoms, whose strength goes by their elements, their numbers of neighbours and their estimated charges, and a term for triples. For many elements the pairs' strength can change abruptly with the number of neighbours, which put steps of up to 40 meV per atom in the energies of their measured crystals as we scaled the cells. Such steps turned up with Be, Na, Mg, K, Ca, Cr, Mn, Fe, Co, Ni, Rb, Sr, Tc, Ru, Pd, In, Sn, Cs, Ba, Eu, Re, Os, Tl and Pb, though seldom with some of them. Smaller ones, of up to about 7 meV per atom, also turned up with some of the other elements, most often Mo and W."}, "notes": ["The dispersion term of r²SCAN+D4 can change abruptly with an atom's number of neighbours. As we scaled measured crystals' cells, this put steps of up to 12 meV per atom in the energies of some with K, and of up to 9 meV per atom in the energies of some with Co. We didn't check this crystal or its elements' references for such a step. One could make its cell and energy wrong."], "caution": "Some of these results are doubtful; see the notes after them.", "structure": {"cell": {"a": 4.044}, "sites": [["K", "1a", 0, 0, 0], ["Co", "1b", 0.5, 0.5, 0.5], ["F", "3c", 0, 0.5, 0.5]], "relaxed_in": "r²SCAN+D4", "starting_structure": "a measured one from the Crystallography Open Database", "before_relaxation": {"space_group": "Pm-3m", "cell": {"a": 4.071}, "sites": [["K", "1a", 0, 0, 0], ["Co", "1b", 0.5, 0.5, 0.5], ["F", "3c", 0, 0.5, 0.5]]}}, "values": {"volume_Å3_per_atom": 13.22, "density_g_per_cm3": 3.89, "formation_energy_eV_per_atom": -2.63, "band_gap_eV": 1.82, "least_direct_gap_eV": 1.82, "magnetic_order": "antiferromagnetic", "net_spin_moment_μB_per_formula_unit": 0.0, "largest_atomic_spin_moment_μB": 2.57}, "measured": ["Measured at an unlisted temperature: a = 4.071 Å (Knox, Acta Crystallographica 14, 583, 1961; COD 2310428). The relaxed volume is 2.0% smaller."], "notes_on_the_results": {"notes": ["Relaxed KCoF₃: space group Pm-3m, 5 atoms in the primitive cell, 13.22 Å³ per atom, 3.89 g/cm³", "Neighbours: K has 12 F at 2.86 Å [KF₁₂ cuboctahedron]. Co has 6 F at 2.02 Å [CoF₆ octahedron]. F has 2 Co at 2.02 Å (180° apart) and 4 K at 2.86 Å. The shortest K–Co distance is 3.50 Å.", "Formation energy: −2.630 eV per atom, from bcc K (space group Im-3m), ferromagnetic fcc Co (space group Fm-3m; r²SCAN+D4 puts this form 26 meV per atom lower than hcp Co) and F₂ molecules.", "Magnetism: antiferromagnetic, with no net moment. Spins are opposed in all of the Co–Co pairs at 4.04 Å and in none at 5.72 Å. The spins form alternating (111) layers, 2.3 Å apart. The pairs that F bridges at over 140° are Co–F–Co at 4.04 Å (180°), all opposed. The moments within atomic spheres, whose radii are about 0.4 of each atom's shortest bond and so grow with it, are Co ±2.57 μB.", "This is the lowest state found from 19 collinear starts. On one structure close to the final one, rougher runs with fewer k-points give the states these energies in meV per Co, by the share of Co–Co pairs that are opposed: this order (all at 4.04 Å), −478; 2/3 at 4.04 Å, −70; 1/3 at 4.04 Å, −55; parallel, 0. With the full k-points, this state lies 165 meV per Co below parallel spins. Its orbitals stay ordered only under a strain of 1.5%, more than they cause, so that was kept, and its energy is a little above its minimum. In the list, the states at −70, −55 and 0 are metals.", "The starting symmetry leaves electrons in a partly filled degenerate level, so strains that split it were tried too, and led to this state. Parallel spins weren't found with it split alike, so the difference between the two isn't a coupling of spins alone, and isn't counted as one.", "That distortion strains the crystal by up to 1.5%, which is averaged out in the structure above.", "Band gap (r²SCAN+D4): 1.82 eV, direct. That is in the zone of the magnetic cell, which is twice as large as the crystal's primitive cell and folds its bands."]}, "run_times": {"this_calculation": ["r²SCAN+D4 single point, 29 runs: from 1 s (5 atoms, 7×7×7 k-mesh, light settings) to 56 s (10 atoms, 648 k-points, spin-polarised) on 4 vCPUs (AMD EPYC), summing to 5.1 min.", "r²SCAN+D4 relaxation, 3 runs (spin-polarised): from 22 s (5 atoms, 9×9×9 k-mesh, 5 steps) to 38 s (5 atoms, 588 k-points, 7 steps) on 4 vCPUs (AMD EPYC), summing to 95 s.", "r²SCAN+D4 relaxation, 5 runs (spin-polarised): from 25 s (10 atoms, 300 k-points, 6 steps) to 49 s (10 atoms, 4×4×4 k-mesh, 13 steps) on 16 vCPUs (AMD EPYC), summing to 2.9 min.", "r²SCAN+D4 single point with band energies (10 atoms, 7×7×7 k-mesh, bands at 62 k-points, spin-polarised): 7 s on 16 vCPUs (AMD EPYC).", "r²SCAN+D4 single point with band energies (10 atoms, 7×7×7 k-mesh, bands at 26 k-points, spin-polarised): 19 s on 4 vCPUs (AMD EPYC).", "Together these used 76 vCPU-minutes."]}}